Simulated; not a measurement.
{"formula": "KNi3(PO4)(P2O7)", "space_group": "P2_1/c", "property": "magnetic ground state among collinear orders", "method": {"name": "r²SCAN+U (U = 2.4 eV on Ni)", "program": "dft", "known_error": "On oxides and halides with a U in our tests, it told rightly whether a magnet has a net moment or is an antiferromagnet in 158 of 184, missed measured ordered moments by 0.3 μB on average, and gave an order to 10 of 11 that really have none. Its competing phases and elements may have used any of our builds. Put on one zero, their energies agreed within 0.13 meV per atom in nine of ten, but about one magnetic run in fifty ended in another state."}, "notes": ["The moments are spins alone, and a site's is that within a sphere whose radius is about 0.4 of its atom's shortest bond.", "A label such as Ni1 counts that element's sites, in the structure's order.", "In our tests on oxides of divalent Mn or Ni, the gap in r²SCAN with a U was mostly too narrow, by up to 1.8 eV."], "caution": "Some of these results are doubtful; see the notes after them.", "values": {"magnetic_order": "antiferromagnetic", "kind_of_order_is_decided_in_this_method": false, "net_moment_μB_per_formula_unit": 0.0, "site_moments_μB": {"Ni1": [1.75, -1.75], "Ni2": [1.7, -1.7], "Ni3": [1.72, -1.72], "O5": [0.05, -0.05], "O6": [0.04, -0.04], "O7": [0.05, -0.05], "O8": [0.05, -0.05]}, "list_of_orders": [{"order": "the ground state's order (spins opposed in none of the Ni2–Ni3 pairs at 2.98 Å, none of the Ni1–Ni3 pairs at 3.14 Å, all of the Ni2–Ni2 pairs at 3.16 Å and all of the Ni1–Ni2 pairs at 5.51 Å)", "energy_meV_per_magnetic_atom": -1.2}, {"order": "spins opposed in none of the Ni2–Ni3 pairs at 2.98 Å, all of the Ni1–Ni3 pairs at 3.14 Å, none of the Ni2–Ni2 pairs at 3.16 Å and all of the Ni1–Ni2 pairs at 5.51 Å", "energy_meV_per_magnetic_atom": -1.1}, {"order": "spins opposed in none of the Ni2–Ni3 pairs at 2.98 Å, all of the Ni1–Ni3 pairs at 3.14 Å, none of the Ni2–Ni2 pairs at 3.16 Å and none of the Ni1–Ni2 pairs at 5.51 Å", "energy_meV_per_magnetic_atom": -1.0}, {"order": "parallel spins", "energy_meV_per_magnetic_atom": 0}, {"order": "spins opposed in all of the Ni2–Ni3 pairs at 2.98 Å, all of the Ni1–Ni3 pairs at 3.14 Å, all of the Ni2–Ni2 pairs at 3.16 Å and all of the Ni1–Ni2 pairs at 5.51 Å", "energy_meV_per_magnetic_atom": 0.0}]}, "structure": {"cell": {"a": 9.865, "b": 9.395, "c": 10.065, "beta": 119.95}, "sites": [["K", "4e", 0.0836, 0.2365, 0.0824], ["Ni", "4e", 0.2376, 0.6287, 0.8765], ["Ni", "4e", 0.4051, 0.1311, 0.8975], ["Ni", "4e", 0.4148, 0.6311, 0.2361], ["P", "4e", 0.0979, 0.5597, 0.2474], ["P", "4e", 0.2699, 0.5741, 0.5774], ["P", "4e", 0.3969, 0.1623, 0.5687], ["O", "4e", 0.0438, 0.5242, 0.8613], ["O", "4e", 0.0857, 0.7194, 0.2335], ["O", "4e", 0.1262, 0.52, 0.4188], ["O", "4e", 0.2407, 0.5212, 0.7009], ["O", "4e", 0.2483, 0.5085, 0.25], ["O", "4e", 0.2664, 0.2286, 0.4234], ["O", "4e", 0.2706, 0.7364, 0.5635], ["O", "4e", 0.3914, 0.5003, 0.0654], ["O", "4e", 0.4025, 0.2247, 0.715], ["O", "4e", 0.4177, 0.5036, 0.5845], ["O", "4e", 0.4475, 0.7295, 0.916]], "relaxed_in": "r²SCAN+U (U = 2.4 eV on Ni)", "starting_structure": "a measured one from the Crystallography Open Database"}, "ground_state": {"method": "r²SCAN+U", "program": "dft", "energy_above_hull_meV_per_atom": 0}, "notes_on_the_results": {"notes": ["By their coarse meshes of k-points, the list's energies can be several meV off.", "The magnetic order is undecided, since the lowest states are too close to rank with confidence. One of them has a net moment of 2.0 μB per formula unit, and the values are for another. Spins are parallel out to 3.14 Å, and opposed in all of the Ni2–Ni2 pairs at 3.16 Å and in all of the Ni2–Ni3 pairs at 3.20 Å. The spins form (100) layers 1.5 to 4.1 Å apart, two up and two down.", "This is the lowest state found from 67 collinear starts. The list's distances and energies, per Ni, are from rougher runs with fewer k-points, on the structure relaxed from parallel spins. With the full k-points, and relaxed only where that promised a gain, this state lies 1.2 meV per Ni below parallel spins. Relaxing this order promised next to no gain, so its structure is the one to which the parallel start relaxed. The gap depends on the order: in r²SCAN+U and on the same k-points, another state, with a net moment of 2.0 μB per formula unit, has a gap that is 0.15 eV narrower. The list leaves out further states, from −0.9 up."]}}